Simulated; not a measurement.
{"material": "amorphous SiO₂/largely crystalline HfO₂ with an oxide layer of 75% Sm and 25% Rb", "family": "dipole layers between amorphous silica and largely crystalline hafnia", "design": {"dopant": "Rb", "codopant": "Sm", "share": 75}, "added_cations_1e14_per_cm2": {"Rb": 1.81, "Sm": 5.44}, "method": "Learned potentials made this structure. NEP89 quenched the two films, and PET-MAD relaxed them, and then, with every mass set to 25 u, melted the middle of the stack at 5000 K, held it at 3200 K for 4.5 ps, cooled it to 1400 K in 9 ps and then to 100 K, and relaxed it. r²SCAN in our DFT code at 500 eV (PAW, Γ point, dipole correction) then relaxed it for up to 12 steps, towards 0.12 eV/Å. Atoms tagged 0 stayed where the potentials put them, and those tagged 2 moved as one body. The undoped stacks' and crystalline oxides' values were calculated beforehand in our DFT code, with the same PAW files. A threshold shift is the vacuum step of a blank, which is the same stack with a layer of HfO₂, less this stack's. The learned potential is poor for open 4f shells, so it melted Y in place of Sm, and only the DFT relaxation tells the two apart. There Sm is trivalent, with its 4f electrons held in the core, so their levels are left out of the gap.", "check_against_measurements": "This method missed its check: for six elements, differences between mean shifts were 0.32 V off, where 0.25 was allowed and predicting no change gives 0.44. That supports a large change's direction, and not its size. The other quantities are unchecked. No measured shift was compared for Rb. No measured shift was compared for Sm.", "limits": "There is no silicon channel, gate metal or fixed charge, and the layer was put at the interface by hand. The potentials have no explicit long-range electrostatics. PET-MAD's energies favour large dipoles more than r²SCAN's do, so it probably exaggerates differences between layers. The slab's free faces can set its gap. The melt's height is fixed by an assumed volume for each oxide, which the added thickness mostly repeats.", "note": "This is one small glass. Its step scatters from glass to glass by 0.6 to 1.2 V, depending on the layer, so only the mean of many is a prediction. A state's shares are as our DFT code divides it among the atoms, and another division would give other shares.", "caution": "Some of these results are doubtful; see the notes after them.", "zero_of_the_shifts": "The blank only adds HfO₂ to HfO₂, which should shift nothing, yet its vacuum step lies 0.26 ± 0.05 V from that of the stack with no layer, for an unknown cause. So the zero of these shifts is unsure by about that much, and those from the blank were mostly more negative than the measured ones.", "threshold_shift_of_all_cells_V": {"mean": -0.799, "standard_error": 0.088, "cells": 126, "mean_from_the_stack_with_no_layer": -0.53}, "r2SCAN": {"vacuum_step_hafnia_less_silica_eV": -0.734, "slab_gap_eV": 3.954, "highest_filled_state_shares": {"O": 0.95, "Si": 0.0, "Hf": 0.04, "Sm": 0.0, "Rb": 0.0}, "lowest_empty_state_shares": {"O": 0.54, "Si": 0.02, "Hf": 0.29, "Sm": 0.1, "Rb": 0.05}, "threshold_shift_V": -0.241, "largest_force_left_eV_per_angstrom": 0.076, "dopants": {"Rb": {"effective_coordination_number": 6.34, "oxygen_bond_angstrom": 3.005, "share_of_its_oxygens_on_Si": 0.53, "share_of_its_oxygens_on_Hf": 0.6}, "Sm": {"effective_coordination_number": 5.55, "oxygen_bond_angstrom": 2.333, "share_of_its_oxygens_on_Si": 0.48, "share_of_its_oxygens_on_Hf": 0.59}}, "Si_O_Si_bridges": 42, "oxygens_on_one_Si": 12, "O_O_bonds": 0}, "structure_from_the_learned_potentials": {"cell_angstrom": [10.5, 10.5, 30.0], "elements": "O O O O O O Si O Si Si Si O O O O O Si Si Si O O O O O O Si Si Si O O O Si O O O O Si O O O O Si O O O O Si Si O O Si Si O O Si O O O O O Si Si Si Si O O O Si O O O Si O O Hf O O Hf O Hf O O O Hf O Hf O O O O Hf O Hf Hf Hf Hf O O O O O O Hf O O O Hf O Hf O O O O Hf O O Hf Hf O O O Hf O O Hf O Hf O O O Hf Hf O O O Hf Hf O O O O Hf O O Sm Sm O Sm Sm O O O Rb O Rb Sm O O Sm O O O", "tags": "101110011011010001010010011000100001011110010000100011110011111001010101211122122221221112212111211211222111121122221212211221122111221221112221111111111111111111", "positions_angstrom": [[7.737, 2.739, 9.942], [5.072, 6.774, 6.766], [4.419, 7.086, 10.164], [7.922, 4.35, 12.075], [0.607, 7.718, 12.02], [7.881, 7.636, 6.429], [1.552, 8.604, 6.772], [5.908, 9.011, 10.975], [3.19, 6.011, 9.893], [4.148, 9.952, 6.604], [8.03, 0.842, 12.115], [4.709, 6.756, 15.442], [2.979, 3.093, 6.674], [4.156, 3.329, 13.043], [3.766, 5.393, 8.496], [9.77, 1.144, 8.861], [4.413, 2.364, 6.905], [5.98, 9.412, 12.544], [8.202, 1.289, 9.265], [3.076, 4.87, 11.074], [1.189, 4.68, 8.255], [5.832, 3.13, 6.597], [2.72, 9.299, 11.802], [2.469, 7.542, 7.636], [9.342, 5.638, 5.708], [5.311, 6.685, 13.963], [3.427, 0.233, 12.058], [9.357, 4.074, 6.155], [6.7, 7.83, 8.621], [0.802, 9.751, 7.635], [1.615, 6.487, 9.885], [0.252, 5.694, 9.116], [4.373, 0.968, 6.057], [9.897, 6.681, 8.116], [2.63, 5.498, 6.173], [6.915, 6.652, 11.096], [3.447, 0.871, 9.058], [6.814, 1.97, 12.216], [0.648, 9.879, 10.272], [5.6, 4.117, 11.058], [9.012, 6.577, 12.82], [7.42, 2.819, 6.877], [1.883, 1.278, 8.875], [4.396, 5.944, 12.862], [0.444, 3.66, 6.067], [4.423, 2.023, 8.493], [1.805, 4.212, 6.798], [0.62, 0.262, 8.874], [2.58, 1.154, 13.046], [3.784, 10.035, 8.197], [9.432, 7.019, 6.576], [6.34, 7.835, 7.043], [4.85, 0.052, 12.876], [10.007, 5.104, 10.373], [5.981, 7.607, 10.139], [6.757, 5.932, 13.784], [8.34, 2.939, 5.469], [7.462, 1.465, 7.81], [5.637, 8.212, 13.53], [3.804, 0.821, 10.617], [4.352, 4.512, 12.056], [7.629, 5.916, 12.375], [0.397, 5.117, 15.314], [3.541, 6.37, 7.221], [8.438, 3.956, 7.553], [8.018, 0.297, 10.534], [2.795, 9.296, 5.899], [6.989, 3.292, 11.258], [5.598, 9.187, 6.479], [0.46, 9.923, 13.018], [0.24, 7.899, 6.032], [1.092, 9.204, 11.692], [7.768, 3.047, 22.513], [0.414, 4.037, 14.072], [2.596, 6.358, 20.327], [1.3, 7.856, 20.258], [7.768, 10.048, 22.514], [3.93, 1.293, 23.01], [1.353, 4.656, 16.582], [1.264, 6.542, 24.105], [7.812, 1.295, 24.47], [10.296, 6.544, 22.712], [10.296, 3.044, 22.714], [8.038, 3.006, 20.247], [2.559, 4.793, 24.482], [1.265, 3.042, 24.106], [3.925, 7.972, 20.842], [0.153, 9.622, 18.328], [8.861, 1.199, 20.887], [7.812, 4.795, 24.468], [6.519, 3.042, 24.1], [3.511, 6.875, 18.44], [9.182, 4.794, 22.998], [1.772, 2.654, 20.591], [7.96, 6.342, 16.908], [7.57, 10.191, 20.402], [0.118, 1.293, 24.526], [3.9, 4.761, 20.944], [4.316, 2.045, 18.095], [5.372, 1.292, 24.531], [6.4, 1.552, 19.79], [9.104, 8.789, 20.731], [1.265, 10.042, 24.106], [0.118, 4.794, 24.528], [2.518, 6.546, 22.524], [8.919, 3.085, 18.544], [2.715, 3.083, 17.126], [8.997, 4.71, 20.861], [4.797, 3.25, 19.822], [10.294, 10.042, 22.715], [0.97, 0.932, 20.692], [3.63, 1.876, 20.733], [5.043, 10.043, 22.718], [6.519, 6.542, 24.099], [2.559, 1.296, 24.483], [5.372, 8.292, 24.531], [5.797, 0.809, 17.744], [9.182, 1.293, 22.998], [1.291, 4.786, 20.232], [2.517, 3.047, 22.523], [7.769, 6.547, 22.513], [4.829, 5.456, 17.011], [9.441, 5.193, 16.099], [2.56, 8.295, 24.48], [3.931, 8.292, 23.009], [4.134, 3.905, 15.874], [9.211, 9.771, 17.062], [5.372, 4.793, 24.531], [7.811, 8.294, 24.468], [7.678, 10.328, 18.251], [4.919, 8.145, 19.129], [0.425, 9.565, 20.307], [0.118, 8.292, 24.528], [5.043, 3.043, 22.718], [8.672, 8.105, 16.064], [6.519, 10.042, 24.1], [9.182, 8.293, 22.998], [3.851, 4.385, 18.434], [6.501, 4.334, 19.954], [9.982, 0.069, 15.485], [5.043, 6.542, 22.717], [3.93, 4.792, 23.01], [2.517, 10.049, 22.524], [6.528, 8.494, 20.325], [10.415, 4.573, 18.506], [0.623, 1.424, 14.051], [6.661, 4.878, 16.622], [7.547, 6.347, 20.259], [0.505, 5.589, 12.195], [9.311, 1.503, 12.758], [8.942, 6.317, 18.568], [1.417, 2.76, 18.607], [7.861, 3.091, 14.942], [6.244, 6.855, 18.184], [2.452, 8.75, 16.481], [4.241, 1.954, 14.586], [5.917, 1.178, 15.86], [0.676, 6.592, 14.641], [9.84, 8.27, 13.978], [2.322, 1.738, 15.696], [7.476, 9.988, 12.912], [4.708, 9.709, 17.982]]}, "structure_after_r2SCAN": {"cell_angstrom": [10.5, 10.5, 30.0], "elements": "O O O O O O Si O Si Si Si O O O O O Si Si Si O O O O O O Si Si Si O O O Si O O O O Si O O O O Si O O O O Si Si O O Si Si O O Si O O O O O Si Si Si Si O O O Si O O O Si O O Hf O O Hf O Hf O O O Hf O Hf O O O O Hf O Hf Hf Hf Hf O O O O O O Hf O O O Hf O Hf O O O O Hf O O Hf Hf O O O Hf O O Hf O Hf O O O Hf Hf O O O Hf Hf O O O O Hf O O Sm Sm O Sm Sm O O O Rb O Rb Sm O O Sm O O O", "tags": "101110011011010001010010011000100001011110010000100011110011111001010101211122122221221112212111211211222111121122221212211221122111221221112221111111111111111111", "positions_angstrom": [[7.765, 2.729, 9.944], [5.072, 6.774, 6.766], [4.392, 7.084, 10.138], [7.824, 4.283, 12.095], [0.63, 7.667, 12.006], [7.881, 7.636, 6.429], [1.552, 8.604, 6.772], [5.876, 8.971, 10.958], [3.171, 6.011, 9.878], [4.148, 9.952, 6.604], [7.932, 0.784, 12.047], [4.584, 6.616, 15.354], [2.979, 3.093, 6.674], [4.172, 3.291, 12.969], [3.766, 5.393, 8.496], [9.77, 1.144, 8.861], [4.413, 2.364, 6.905], [5.924, 9.348, 12.529], [8.202, 1.289, 9.265], [3.044, 4.831, 11.016], [1.189, 4.68, 8.255], [5.832, 3.13, 6.597], [2.711, 9.253, 11.754], [2.469, 7.542, 7.636], [9.342, 5.638, 5.708], [5.258, 6.621, 13.912], [3.4, 0.191, 12.013], [9.357, 4.074, 6.155], [6.7, 7.83, 8.621], [0.802, 9.751, 7.635], [1.603, 6.494, 9.861], [0.252, 5.694, 9.116], [4.373, 0.968, 6.057], [9.897, 6.681, 8.116], [2.63, 5.498, 6.173], [6.874, 6.594, 11.067], [3.447, 0.871, 9.058], [6.701, 1.896, 12.131], [0.643, 9.838, 10.232], [5.562, 4.069, 10.929], [8.99, 6.512, 12.72], [7.42, 2.819, 6.877], [1.883, 1.278, 8.875], [4.417, 5.901, 12.743], [0.444, 3.66, 6.067], [4.423, 2.023, 8.493], [1.805, 4.212, 6.798], [0.62, 0.262, 8.874], [2.537, 1.137, 12.948], [3.784, 10.035, 8.197], [9.432, 7.019, 6.576], [6.34, 7.835, 7.043], [4.802, -0.015, 12.852], [9.994, 5.048, 10.33], [5.962, 7.576, 10.124], [6.745, 5.938, 13.778], [8.34, 2.939, 5.469], [7.462, 1.465, 7.81], [5.562, 8.165, 13.524], [3.831, 0.792, 10.597], [4.343, 4.456, 11.965], [7.594, 5.866, 12.348], [0.271, 4.988, 15.285], [3.541, 6.37, 7.221], [8.438, 3.956, 7.553], [7.952, 0.243, 10.469], [2.795, 9.296, 5.899], [6.933, 3.243, 11.223], [5.598, 9.187, 6.479], [0.418, 9.904, 12.92], [0.24, 7.899, 6.032], [1.084, 9.151, 11.645], [7.596, 2.678, 22.386], [0.318, 3.918, 14.038], [2.444, 6.014, 20.197], [1.126, 7.513, 20.155], [7.596, 9.679, 22.387], [3.758, 0.924, 22.883], [1.186, 4.444, 16.539], [1.092, 6.173, 23.978], [7.64, 0.926, 24.344], [10.124, 6.175, 22.585], [10.124, 2.675, 22.587], [7.854, 2.642, 20.119], [2.387, 4.424, 24.355], [1.093, 2.673, 23.979], [3.752, 7.611, 20.714], [-0.025, 9.318, 18.233], [8.698, 0.845, 20.763], [7.64, 4.426, 24.342], [6.347, 2.673, 23.973], [3.304, 6.631, 18.265], [9.01, 4.424, 22.871], [1.598, 2.291, 20.472], [7.759, 6.167, 16.75], [7.38, 9.852, 20.303], [-0.054, 0.924, 24.399], [3.754, 4.428, 20.831], [4.21, 1.826, 17.918], [5.2, 0.923, 24.404], [6.213, 1.226, 19.696], [8.894, 8.412, 20.604], [1.093, 9.673, 23.979], [-0.054, 4.425, 24.401], [2.346, 6.177, 22.397], [8.705, 2.685, 18.393], [2.554, 2.877, 17.069], [8.855, 4.329, 20.688], [4.623, 2.932, 19.701], [10.122, 9.673, 22.588], [0.812, 0.568, 20.576], [3.461, 1.53, 20.577], [4.871, 9.674, 22.592], [6.347, 6.172, 23.972], [2.387, 0.927, 24.356], [5.2, 7.922, 24.404], [5.669, 0.524, 17.658], [9.01, 0.924, 22.871], [1.152, 4.446, 20.165], [2.345, 2.678, 22.396], [7.597, 6.178, 22.386], [4.637, 5.275, 16.913], [9.276, 5.044, 15.978], [2.388, 7.926, 24.353], [3.759, 7.923, 22.882], [3.909, 3.78, 15.777], [9.053, 9.597, 16.986], [5.2, 4.423, 24.404], [7.639, 7.925, 24.341], [7.501, 10.018, 18.178], [4.681, 7.91, 18.976], [0.226, 9.205, 20.216], [-0.054, 7.922, 24.401], [4.871, 2.674, 22.592], [8.499, 7.956, 15.998], [6.347, 9.672, 23.973], [9.01, 7.924, 22.871], [3.688, 4.153, 18.353], [6.332, 3.977, 19.816], [9.865, -0.127, 15.403], [4.871, 6.173, 22.59], [3.758, 4.423, 22.883], [2.345, 9.68, 22.397], [6.265, 8.239, 20.202], [10.172, 4.308, 18.459], [0.547, 1.386, 14.023], [6.471, 4.686, 16.479], [7.29, 6.063, 20.132], [0.562, 5.473, 12.198], [9.201, 1.466, 12.667], [8.7, 6.089, 18.418], [1.253, 2.438, 18.499], [7.801, 2.902, 14.906], [6.026, 6.654, 18.038], [2.296, 8.562, 16.289], [4.231, 1.841, 14.557], [5.954, 0.939, 15.808], [0.604, 6.462, 14.648], [9.745, 8.25, 13.933], [2.261, 1.505, 15.654], [7.421, 9.929, 12.87], [4.506, 9.466, 17.806]]}, "notes_on_the_results": {"known_limit": "Where our DFT code holds a lanthanide's 4f shell in the core, it uses pslibrary's PAW files with an added f projector. That projector was set by agreement with VASP, so a repeat in VASP isn't wholly independent. "}, "run_times": ["melt and quench of 2 cells with the learned potential PET-MAD, 64 runs (162 atoms): 2,104 to 6,999 s each on 4 vCPUs (AMD EPYC, Intel Xeon).", "r²SCAN relaxation in our DFT code, 127 runs (162 atoms): 196 to 1,359 s each on 16 vCPUs (AMD EPYC, Intel Xeon).", "HSE06 single point in our DFT code, 4 runs (162 atoms): 490 to 1,117 s each on 16 vCPUs (AMD EPYC, Intel Xeon)."]}